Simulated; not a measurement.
{"formula": "Fr2Pd3S4", "space_group": "Fmmm", "property": "spin–orbit splittings at the band edges", "method": {"name": "r²SCAN with spin–orbit coupling", "program": "dft", "known_error": "In our tests on 11 semiconductors with no atom heavier than tellurium, r²SCAN's split-off energies were typically 5% under the measured ones (in Carrier and Wei, arXiv:cond-mat/0403409), while its gaps are usually too narrow, and its spin splittings have had only one test against measurement (Sakano et al., arXiv:1205.3005)."}, "notes": ["The bands, and so the gap, were made self-consistent with spin–orbit coupling, with no atom moved.", "The crystal has an inversion, which with time reversal keeps every level twofold, so no band's spins are split.", "Coordinates of k are in the reciprocal axes of the conventional cell.", "The remaining notes are on the crystal's structure and ground state.", "Nearly all the compounds of Fr from which the hull is built are copies of like elements' compounds, so a missing competing phase is likelier than usual.", "The gap in r²SCAN+rVV10 is typically 20 to 30% too narrow, by our tests."], "structure": {"cell": {"a": 6.32, "b": 10.717, "c": 14.248}, "sites": [["Fr", "8i", 0, 0, 0.3386], ["Pd", "4a", 0, 0, 0], ["Pd", "8e", 0.25, 0.25, 0], ["S", "16m", 0, 0.1681, 0.1065]], "relaxed_in": "r²SCAN+rVV10", "starting_structure": "a guess, made by putting other elements into another crystal's structure, with its cell estimated from like compounds, by learned potentials and a fit to DFT's volumes"}, "values": {"r²SCAN_gap_without_the_coupling_eV": 1.52, "r²SCAN_gap_with_the_coupling_eV": 1.52, "valence_top_at": "zone-boundary point k = (0, 1, 1)", "conduction_bottom_at": "near k = (0.37, 0, 1)", "valence_spin_splitting_meV": 0, "valence_spin_splitting_coefficient_α_eV_Å": 0, "conduction_spin_splitting_meV": 0, "conduction_spin_splitting_coefficient_α_eV_Å": 0}, "ground_state": {"method": "r²SCAN+rVV10", "program": "dft", "energy_above_hull_meV_per_atom": 0, "magnetic_order": "none"}, "notes_on_the_results": {"notes": ["Without the coupling, neither edge is a threefold level that lies clear of the other bands, so no split-off energy is given."]}, "run_times": {"this_property": ["r²SCAN single point, 2 runs (9 atoms): 14 s (45 k-points) and 36 s (192 k-points) on 4 vCPUs (Intel Xeon).", "r²SCAN single point with band energies, 3 runs (9 atoms, 45 k-points): from 17 s (bands at 34 k-points) to 25 s (bands at 73 k-points) on 4 vCPUs (Intel Xeon), summing to 65 s.", "r²SCAN+SOC single point with band energies (9 atoms, 45 k-points, with a search for the band edges over many further k-points): 71 s on 16 vCPUs (AMD EPYC).", "Together these used 27 vCPU-minutes."]}}